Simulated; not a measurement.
{"step": "SiH3Cl* → SiH3* + Cl*", "covered_by": "I*, 8 in the cell, or 5.9 a nm²", "face": "C54-TiSi₂(111)", "about": "Part of a network of reactions for the thermal atomic layer deposition of TiSi2 on itself. The slab was cut from the crystal at rev-vdW-DF2's lattice (a = 4.805, b = 8.267, c = 8.541 Å), and is 6.9 Å thick, with its lowest 42% of atoms held and Si outermost. In rev-vdW-DF2 it had the lowest surface energy of 26 endings of 9 low-index faces that aren't polar, each in its smallest cell, at chemical potentials midway between those of the film's equilibria with its two neighbouring solids. In rev-vdW-DF2's tests of this slab with Cl, CO and an adatom, a finer k-mesh than the energies' moved an energy of adsorption by up to 0.01 eV (1.1%), a wider cell (where the site was the same) by 0.006 eV (0.5%), and more held layers by 0.04 eV (3.5%), where the percentages are of those energies' mean size. The film is taken to be this form of the crystal, though it may grow in another, or be amorphous.", "method": "Plane-wave PAW DFT in our DFT code. rev-vdW-DF2 made the structures and vibrations, from starts that learned potentials proposed, and r²SCAN+rVV10, optB88-vdW and RPBE are single points on those structures. optB88-vdW is close kin to rev-vdW-DF2, so their agreement shows little. RPBE has no dispersion, so it binds large fragments too weakly, to the slab and to each other. A star marks what is adsorbed. Energies are electronic, with no zero-point energy unless they say so. PET-MAD ran with D3 dispersion. The slab is Ti24Si48, with its lowest 30 atoms held, in a cell of 1.36 nm² by 25 Å, with a dipole correction. Its k-mesh is 2×2 shifted for structures and 3×3 for energies, which are extrapolated from a Gaussian smearing of 0.2 eV. Each energy had a search for lower electronic states. rev-vdW-DF2's also tested for a magnet, and the other methods have spin only where it found one. In a bond or a structure the slab's atoms are marked (s) and the layer's (l), and z is from the slab's highest atom under the layer alone. Atoms count as bonded within 1.22 times the sum of their covalent radii plus 0.1 Å, and hollows of different stacking aren't told apart. Wavenumbers are with the slab held still, so by the reduced mass the stretch of a bond to one of its atoms is too low, by up to about half where that atom is much the lighter. The layer is held still too, so the stretch of a heavy atom's bond to one of its light atoms can be several times too low. The layer's copies are spectators, and whatever the equation names is added to them. Every structure has that same count, which stay whole on the slab but are arranged anew, and its energy is taken against the layer alone, as its own search arranged it, which needn't be the lowest way. What is added can squeeze the spectators into the rest of a small cell, which can cost more than on a wide face at this coverage. Only a metal atom that is added, bare or in a complex, may bond to spectators, and not if one of its ligands is their like. Any other bond to one counts as another species, and so as another step. Whether such a layer would form, or last at a process's temperature, isn't tested here. Each reactant and product is at its lowest found, in a cell of its own with the whole layer. But SiH3Cl* was sought by landing the free molecule, so a lower form may lie behind a barrier. A path may pass through such a form, and the values still count from the given one.", "the_layer_alone_in_rev-vdW-DF2": {"copies_by_their_bonds": {"I to 1 Si and 1 Ti": 6, "I to 1 Si": 2}}, "search": "The learned potential PET-MAD began 18 scans and 40 guesses with the bonds half made, tried tops in 64 further arrangements of the spectators, and refined the lowest. DFT tried 2 of its lowest paths, and a lower one may exist. Moves between sites, of the spectators too, are taken to be faster than the step.", "known_errors": ["Against 15 barriers of small molecules on Ru, Rh, Ir and NiAl, derived from measurements (three are those of functionals that match molecular beams, one of them RPBE), the mean absolute error was 0.41 eV (46% of the mean size) in rev-vdW-DF2, 0.50 (55%) in r²SCAN+rVV10, 0.35 (39%) in optB88-vdW and 0.16 (18%) in RPBE. On average rev-vdW-DF2 put the 7 from the gas 0.56 eV (77%) too low, the 5 splittings on the surface 0.29 eV (31%) too low and the 3 recombinations 0.28 eV (22%) too high. In rev-vdW-DF2, 29 differences between them of over 0.2 eV (0.87 on average) were 58% off, and 86% had the right sign. So rev-vdW-DF2 missed our pass mark (0.2 eV and 25%, with differences under 50% off and 85% right in sign). RPBE met it. Trends between faces are barely tested. No measured case had a halogen, a precursor or a large ligand, or was on Mo or a silicide.", "That check is of clean faces. Among spectators only two values were checked, water's binding among O on Ru and CO's barrier to burning among O on Rh (with 0.44 of a layer, against the measured 0.5), and the mean absolute error was 0.18 eV (20% of the mean size) in rev-vdW-DF2, 0.33 (37%) in r²SCAN+rVV10, 0.18 (21%) in optB88-vdW and 0.27 (30%) in RPBE. These are too few for a pass.", "A lower arrangement may exist. A fragment that is no step's reactant has seldom had such a start.", "It found one for 1 of the 2 that had none.", "In 14 random cases with no spin in the narrower cells, VASP's r²SCAN+rVV10 gave the saddles' heights over their two ends within 0.008 eV of this program's on average (1.0% of their mean size), and 0.04 eV at worst."], "outcome": "On the lowest proposed path DFT couldn't converge this step's saddle, so the barrier is only an estimate, which may be too high or too low. The top is no stationary point: DFT relaxed it with its reacting coordinates held where PET-MAD's path was highest, and with springs on any other bond within the adsorbate that was about to part. ", "top_above_the_free_molecule_eV": {"clean": {"rev-vdW-DF2": -0.07, "r²SCAN+rVV10": -0.06, "optB88-vdW": 0.02, "RPBE": 0.63}}, "top_above_the_products_eV": {"clean": {"rev-vdW-DF2": 0.59, "r²SCAN+rVV10": 0.62, "optB88-vdW": 0.63, "RPBE": 0.59}}, "reaction_energy_eV": {"covered": {"rev-vdW-DF2": -0.36, "r²SCAN+rVV10": -0.24, "optB88-vdW": -0.03, "RPBE": 0.54, "range": "0.90 eV, 308% of their mean size (0.33 eV without RPBE)", "signs": "differ, but only by RPBE's"}}, "in_rev-vdW-DF2": {"apart": {"SiH3Cl*": "it lies clear of the slab", "Cl*": "Cl to 1 Si", "SiH3*": "Si to 1 Si and 2 Ti; H to 1 Ti (×2)"}, "at_the_top": {"bonds_to_the_slab_Å": {"Si1–Ti(s)": [2.8], "Si1–Si(s)": [2.84], "H3–Ti(s)": [1.81]}, "own_bonds_Å": {"Si1–H2": 1.49, "Si1–H3": 1.68, "Si1–H4": 1.51, "Si1–Cl5": 2.06}, "bader_charge_e": -0.36, "bader_charges_e": {"Si1": 2.25, "H2": -0.62, "H3": -0.57, "H4": -0.66, "Cl5": -0.76}, "work_function_eV": {"the_layer_alone": 4.99, "with_it": 5.15}, "wavenumbers_cm-1": "36i 69 94 130 153 404 498 590 685 770 856 974 1519 1974 2151", "to_the_nearest_spectators_Å": ["H2–I(l) 2.76", "H3–I(l) 2.94", "Cl5–I(l) 3.58"], "structure_Å": "Si1 0.00 0.00 1.01; H2 -0.48 0.93 2.07; H3 -1.51 -0.49 0.47; H4 1.36 0.47 0.54; Cl5 0.40 -1.70 2.11; Ti(s) -1.54 -0.17 -1.32; Si(s) 0.43 -1.76 -1.18; I(l) -1.51 3.47 2.33; I(l) -3.65 -1.13 2.38; I(l) -1.09 -4.95 2.38"}}, "notes": ["In RPBE the reactant lies above the free molecule at this structure, so barriers and rates from that state mean little there."], "notes_on_the_results": {"doubts": ["Cl*, with the layer, moves an atom of the slab by about 1.15 Å, so it doesn't simply lie on the face as that was cut.", "SiH3*, with the layer, moves an atom of the slab by about 1.38 Å, so it doesn't simply lie on the face as that was cut.", "The top, with the layer, moves an atom of the slab by about 0.87 Å, so it doesn't simply lie on the face as that was cut."]}, "run_times": ["a search for a fragment's layers with the learned potential PET-MAD (90 atoms): 1,979 s on 16 vCPUs (AMD EPYC).", "anneals by molecular dynamics, and relaxations with a learned potential, and not DFT (80 atoms): 102 s on one shared H100.", "relaxations with a learned potential, and not DFT (80 atoms): 1 s on one shared H100.", "rev-vdW-DF2 relaxation of a slab in our DFT code, 5 runs (80 atoms): 59 to 145 s each on 16 vCPUs (AMD EPYC, Intel Xeon).", "rev-vdW-DF2 single point on a slab in our DFT code, with a search for lower electronic states, 4 runs (80 to 85 atoms): 37 to 532 s each on 16 vCPUs (AMD EPYC, Intel Xeon).", "a search for a fragment's poses with the learned potential PET-MAD (77 atoms): 206 s on 16 vCPUs (AMD EPYC).", "a search for a step's saddles with the learned potential PET-MAD, 2 runs (77 to 85 atoms): 1,306 to 1,537 s each on 16 vCPUs (AMD EPYC).", "a search for a fragment's poses among spectators with the learned potential PET-MAD (85 atoms): 883 s on 16 vCPUs (Intel Xeon).", "rev-vdW-DF2 search for a saddle and its ends in our DFT code, with the learned potential PET-MAD choosing the steps (85 atoms): 7,077 s on 16 vCPUs (Intel Xeon).", "r²SCAN+rVV10 single point on a slab in our DFT code, with a search for lower electronic states, 2 runs (80 to 85 atoms): 123 to 187 s each on 16 vCPUs (AMD EPYC).", "optB88-vdW single point on a slab in our DFT code, with a search for lower electronic states, 2 runs (80 to 85 atoms): 45 to 78 s each on 16 vCPUs (AMD EPYC, Intel Xeon).", "RPBE single point on a slab in our DFT code, with a search for lower electronic states, 2 runs (80 to 85 atoms): 37 to 40 s each on 16 vCPUs (AMD EPYC, Intel Xeon).", "rev-vdW-DF2 force constants of an adsorbate by finite differences in our DFT code (85 atoms): 853 s on 16 vCPUs (Intel Xeon)."]}